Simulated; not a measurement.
{"formula": "Pb2ReO5", "space_group": "P2/c", "property": "band gap", "method": {"name": "HSE06, without phonons or spin–orbit coupling", "program": "dft", "known_error": "In our one test on a magnet of a 4d or 5d metal HSE06's gap was about 2 eV wider than the measured one, and in 44 magnetic insulators of 3d metals it missed by 0.7 eV on average."}, "notes": ["Whether the gap is direct is judged in the zone of the magnetic cell, which is twice as large as the crystal's primitive cell and folds its bands.", "Spin–orbit coupling, which is left out, may narrow or close this gap.", "In our tests on 186 insulators with lead, it took 0.3 eV off the gap in the median, and up to 1.4.", "HSE06 with spin–orbit coupling isn't set up here for magnets.", "An atomic sphere holds only a third to three quarters of a 4d or 5d ion's spin.", "The remaining notes are on the crystal's structure and ground state.", "The ground state's band edges weren't searched for again with spin–orbit coupling, so its gap with that may be too wide. The ground state's two gaps alone don't show whether spin–orbit coupling has inverted the bands.", "The magnetic orders were compared without spin–orbit coupling, which is strong on Re, and can change which is lowest.", "r²SCAN can choose the wrong magnetic order, or give one to a crystal that really has none."], "caution": "Some of these results are doubtful; see the notes after them.", "structure": {"cell": {"a": 7.43, "b": 5.735, "c": 10.798, "beta": 90.99}, "sites": [["Pb", "4g", 0.0833, 0.2492, 0.0863], ["Pb", "4g", 0.4017, 0.2488, 0.4223], ["Re", "4g", 0.2507, 0.2653, 0.748], ["O", "2e", 0, 0.8244, 0.25], ["O", "2f", 0.5, 0.6126, 0.25], ["O", "4g", 0.1852, 0.4263, 0.2943], ["O", "4g", 0.2055, 0.3937, 0.5716], ["O", "4g", 0.2836, 0.1465, 0.9091], ["O", "4g", 0.3236, 0.0057, 0.6692]], "relaxed_in": "r²SCAN", "starting_structure": "a calculated one from the Open Quantum Materials Database"}, "values": {"band_gap_eV": 1.19, "gap_type": "indirect", "least_direct_gap_eV": 1.27, "band_gap_with_spin_orbit_eV": null, "sizes_of_the_largest_moments_within_atomic_spheres_μB": {"Re": 0.38}}, "ground_state": {"method": "r²SCAN", "program": "dft", "energy_above_hull_meV_per_atom": 30, "band_gap_eV": 0.24, "band_gap_with_spin_orbit_eV": 0.14, "magnetic_order": "antiferromagnetic"}, "notes_on_the_results": {"notes": ["HSE06 can hold up moments and open a false gap in a compound of a 4d or 5d metal that is really a metal, as many ruthenates and molybdates are.", "The remaining notes are on the crystal's structure and ground state.", "The crystal's relaxation began in space group C2/c with 16 atoms in the primitive cell, and didn't keep that symmetry."]}, "run_times": {"this_property": ["HSE06 single point with band energies, 2 runs (64 atoms, 9 k-points, spin-polarised): 2.3 min (bands at 9 k-points) and 3.0 min (bands at 2 k-points) on 32 vCPUs."]}}